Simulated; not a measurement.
{"formula": "AgNbO3", "space_group": "Pbcm", "property": "relaxed structure and ground state", "method": {"name": "r²SCAN0", "program": "dft", "in_general": "The crystal is relaxed with density functional theory in a plane-wave PAW code, using r²SCAN0, a hybrid of r²SCAN with a quarter of exact exchange, with spin. DFT starts from a learned potential's guess (PET-MAD or PET-OMat) where that lies near the starting structure, and from the starting structure too where the guess goes far. A few collinear magnetic orders are tried wherever a moment survives, and the relaxation keeps the starting symmetry unless such an order lowers it. All this is at 0 K, for perfectly ordered crystals, without zero-point energy, spin–orbit coupling, a Hubbard U or long-range dispersion forces. Here r²SCAN relaxes each crystal first and searches its magnetic orders. r²SCAN0 then relaxes it again on a coarser k-mesh, and its energy is corrected to the usual mesh by the change that r²SCAN shows between the two. In HSE06, where we tested it, that leaves an error of about 2 meV per atom in an insulator, and up to 20 in a metal. Where both functionals give a crystal no moments and a gap of over 0.15 eV, and r²SCAN shows that the coarser mesh displaces its structure, that is corrected in the same way.", "caveats": ["Here k is in the reciprocal axes of the conventional cell. r²SCAN0 is meant for wide gaps. In our tests, those that it put under 5 eV were 0.8 eV too wide on average."]}, "values": {"volume_Å3_per_atom": 12.07, "density_g_per_cm3": 6.85, "formation_energy_eV_per_atom": -2.133, "band_gap_eV": 4.31, "least_direct_gap_eV": 4.36, "magnetic_order": "none"}, "structure": {"cell": {"a": 5.546, "b": 5.613, "c": 15.505}, "sites": [["Ag", "4c", 0.2429, 0.25, 0], ["Ag", "4d", 0.2398, 0.2219, 0.25], ["Nb", "8e", 0.2557, 0.7187, 0.125], ["O", "4c", 0.8044, 0.25, 0], ["O", "4d", 0.3013, 0.7688, 0.25], ["O", "8e", 0.0359, 0.028, 0.6386], ["O", "8e", 0.4665, 0.0367, 0.1114]], "relaxed_in": "r²SCAN0", "starting_structure": "a measured one from the Crystallography Open Database", "before_relaxation": {"space_group": "Pbcm", "cell": {"a": 5.546, "b": 5.603, "c": 15.636}, "sites": [["Ag", "4c", 0.2445, 0.25, 0], ["Ag", "4d", 0.2423, 0.2274, 0.25], ["Nb", "8e", 0.2548, 0.7234, 0.125], ["O", "4c", 0.8043, 0.25, 0], ["O", "4d", 0.3022, 0.7664, 0.25], ["O", "8e", 0.0334, 0.0273, 0.6387], ["O", "8e", 0.4662, 0.0364, 0.1113]]}}, "measured": ["Measured at 292 K: a = 5.546 Å, b = 5.603 Å and c = 15.636 Å (Fábry et al., Acta Crystallographica C, 2000; COD 1100916). The relaxed volume is 0.7% smaller. In the measured cell, the relaxed fractional coordinates put every atom within 0.04 Å of its measured place."], "notes_on_the_results": {"notes": ["Relaxed AgNbO₃: space group Pbcm, 40 atoms in the primitive cell, 12.07 Å³ per atom, 6.85 g/cm³", "Neighbours: Ag1 has 9 O (3 at 2.43 to 2.44 and 6 at 2.74 to 2.86 Å) [3 more O at 3.07 to 3.11 Å]. Ag2 has 8 O at 2.50 to 2.70 Å [2 more O at 3.01 to 3.09 Å]. Nb has 6 O at 1.86 to 2.16 Å [NbO₆ octahedron, uneven bonds, angles 83 to 98°]. O1 has 2 Nb at 1.97 Å (161° apart) and 3 Ag (1 at 2.43 and 2 at 2.82 Å). O2 has 2 Nb at 1.97 Å (158° apart) and 2 Ag at 2.56 and 2.57 Å. O3 and O4 have 2 Nb (1 at 1.86 and 1 at 2.14 to 2.16 Å) (154 to 166° apart) and 3 Ag at 2.44 to 2.86 Å. The shortest Ag–Nb distance is 3.27 Å, Ag–Ag 3.87 Å and Nb–Nb 3.88 Å.", "Formation energy: −2.133 eV per atom, from fcc Ag (space group Fm-3m), bcc Nb (space group Im-3m) and O₂ molecules.", "Magnetism: no moments.", "r²SCAN had relaxed the crystal to 12.24 Å³ per atom.", "Band gap (r²SCAN0): 4.31 eV, indirect, from a point near k = (0.45, 0.15, 0) to the zone-boundary point k = (0.5, 0.5, 0). The least direct gap is 4.36 eV, at a point near k = (0.5, 0.47, 0). On this structure r²SCAN's gap is 2.20 eV, and its least direct gap is 2.24 eV. Here k is in the reciprocal axes of the conventional cell. r²SCAN0 is meant for wide gaps. In our tests, those that it put under 5 eV were 0.8 eV too wide on average."]}, "run_times": {"this_calculation": ["The learned potential PET-MAD, first guess at the structure, which DFT may not use (40 atoms): 9 s on 4 vCPUs (AMD EPYC).", "r²SCAN single point, 2 runs (40 atoms): 17 s (12 k-points) and 35 s (18 k-points, spin-polarised) on 4 vCPUs (AMD EPYC).", "r²SCAN single point, 2 runs (40 atoms, 100 k-points): 13 to 14 s each on 16 vCPUs (AMD EPYC).", "r²SCAN relaxation (40 atoms, 18 k-points, 7 steps): 12 s on 16 vCPUs (AMD EPYC).", "r²SCAN0 relaxation (40 atoms, 12 k-points, 7 steps): 1.8 min on 16 vCPUs (AMD EPYC).", "r²SCAN single point with band energies, 4 runs (40 atoms, 18 k-points): from 11 s (bands at 27 k-points) to 16 s (bands at 30 k-points) on 16 vCPUs (AMD EPYC), summing to 56 s.", "r²SCAN single point with band energies (40 atoms, 18 k-points, bands at 5 k-points): 24 s on 4 vCPUs (AMD EPYC).", "r²SCAN0 single point with band energies (40 atoms, 18 k-points, bands at 5 k-points): 4.4 min on 16 vCPUs (AMD EPYC).", "Together these used 2.1 vCPU-hours."]}}